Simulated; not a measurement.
{"formula": "Ti4SnSiC2", "space_group": "P-6m2", "property": "plasma frequency and Fermi velocity", "method": {"name": "r²SCAN", "program": "The DFT code and BoltzTraP2 26.3.1", "known_error": "In our tests on 28 metals, its plasma frequencies missed the measured ones by 13% in the median and were mostly too high, most of all in the magnets Fe and FeSn, at 1.7 and 2.6 times the measured."}, "notes": ["BoltzTraP2 interpolated the bands from 2480 irreducible k-points. The sums over the Fermi surface are at 300 K, without spin–orbit coupling. The plasma frequency is Drude's, unscreened. All electrons are taken to have one mean free path λ, which isn't calculated. Correlations that make electrons heavier are left out."], "structure": {"cell": {"a": 3.108, "c": 13.261}, "sites": [["Ti", "2g", 0, 0, 0.3491], ["Ti", "2h", "1/3", "2/3", 0.1764], ["Sn", "1a", 0, 0, 0], ["Si", "1d", "1/3", "2/3", 0.5], ["C", "2i", "2/3", "1/3", 0.261]], "relaxed_in": "r²SCAN", "starting_structure": "a calculated one from the Open Quantum Materials Database"}, "values": {"plasma_frequency_eV": 4.27, "rms_fermi_velocity_1e5_m_per_s": 4.83, "resistivity_times_mean_free_path_1e-16_ohm_m2": 14.1, "lowest_plasma_frequency_eV": 3.1, "highest_plasma_frequency_eV": 4.74, "resistivity_times_mean_free_path_along_best_axis_1e-16_ohm_m2": 11.3, "resistivity_times_mean_free_path_along_worst_axis_1e-16_ohm_m2": 28.8}, "ground_state": {"method": "r²SCAN", "program": "dft", "energy_above_hull_meV_per_atom": 48, "magnetic_order": "none"}, "notes_on_the_results": {"notes": ["The plasma frequency is 4.74 eV in the ab plane and 3.10 along c, with a root mean square of 4.27. On their own k-mesh, these sums have 0.41 states per eV and atom at the Fermi level.", "The resistivity times λ is 11.3 × 10⁻¹⁶ Ω m² in the ab plane and 28.8 along c, with a harmonic mean of 14.1."]}, "run_times": {"this_property": ["r²SCAN single point with band energies, 2 runs (8 atoms, 507 k-points): 16 s (bands at 81 k-points) and 20 s (bands at 144 k-points) on 4 vCPUs (AMD EPYC).", "r²SCAN single point with band energies, 8 runs (8 atoms, 507 k-points): from 9 s (bands at 340 k-points) to 17 s (bands at 1,240 k-points) on 16 vCPUs (AMD EPYC), summing to 1.9 min.", "BoltzTraP2, band interpolation and Boltzmann transport, 5 runs (8 atoms, 7 bands): from 6 s (144 irreducible k-points) to 53 s (2,480 irreducible k-points) on 4 vCPUs (Intel Xeon), summing to 91 s.", "Together these used 39 vCPU-minutes."]}}